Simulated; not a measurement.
{"formula": "Hf4Ni15Sn", "space_group": "P4/mmm", "property": "relaxed structure and formation energy", "method": {"name": "r²SCAN", "program": "dft", "known_error": "On alloys and other crystals with few anions or none in our tests, it missed measured formation enthalpies by 0.05 eV per atom and volumes by 1.5% on average. Its competing phases and elements may have used any of our builds. Put on one zero, their energies agreed within 0.13 meV per atom in nine of ten, but about one magnetic run in fifty ended in another state."}, "notes": ["A learned potential took the relaxation's first steps, and DFT finished it. No distortion of lower symmetry was looked for, except any that an order of spins or orbitals brings, so the crystal may be unstable against one.", "The values with spin–orbit coupling rest on a further run, with no atom moved. All the others leave it out.", "The hull is built from a list of measured and predicted phases of these elements, in the same method. Most of those were relaxed by a learned potential and then loosely by DFT, which in a few left the potential's cell as it was.", "In our tests the cohesive energies of 22 transition metals missed by 0.4 eV per atom on average, and a compound carries its elements' errors in proportion.", "The states at the Fermi level are averaged over about 0.1 eV.", "A label such as Hf1 counts that element's sites, in the structure's order.", "The formation energy is relative to hcp Hf, ferromagnetic fcc Ni and grey Sn.", "Our list of phases has no other structure of this formula, so none was compared.", "r²SCAN puts grey tin, the reference for Sn, about 0.1 eV per atom too far below white tin, the metal (against the real difference in Mehl et al., arXiv:2010.07168). So a metal's formation energy can be about 0.1 eV too high for each Sn atom, as our fit to measured intermetallics also finds, with a wide scatter. That changes its energy above the hull only where elemental Sn is a competing phase."], "values": {"formation_energy_eV_per_atom": -0.413, "energy_above_hull_meV_per_atom": 15, "cohesive_energy_eV_per_atom": 5.34, "band_gap_eV": 0.0, "states_at_fermi_level_per_eV_per_atom": 0.09, "unenhanced_sommerfeld_coefficient_mJ_per_K2_per_mol_of_atoms": 0.22, "density_g_per_cm3": 11.31, "volume_Å3_per_atom": 12.58, "magnetic_order": "none", "formation_energy_with_spin_orbit_eV_per_atom": -0.418, "band_gap_with_spin_orbit_eV": 0.0, "states_at_fermi_level_with_spin_orbit_per_eV_per_atom": 0.1, "dimensions_of_bonding": 3, "is_polar": false, "nearest_neighbours_Å": {"Hf–Ni": 2.59, "Ni–Ni": 2.6, "Ni–Sn": 2.61}, "neighbours": {"Hf1 and Hf2": "12 Ni at 2.59 to 2.62 Å [cuboctahedron]", "Ni1": "4 Sn at 2.61 Å and 8 Ni at 2.62 Å [cuboctahedron]", "Ni2, Ni3, Ni4 and Ni6": "8 Ni at 2.60 to 2.61 Å and 4 Hf at 2.60 to 2.62 Å [cuboctahedron]", "Ni5": "2 Hf at 2.59 Å, 8 Ni (2 at 2.60, 4 at 2.61 and 2 at 2.62 Å) and 2 Sn at 2.62 Å [cuboctahedron]", "Sn": "12 Ni (4 at 2.61 and 8 at 2.62 Å) [cuboctahedron]"}, "shortest_distances_of_other_pairs_Å": {"Hf–Sn": 3.67, "Hf–Hf": 3.69, "Sn–Sn": 3.69}, "lowest_mixture_of_other_formulas": [{"formula": "HfNi3", "space_group": "P6_3/mmc", "share_of_atoms": 0.8, "formation_energy_eV_per_atom": -0.501}, {"formula": "Ni3Sn2", "space_group": "Pnma", "share_of_atoms": 0.125, "formation_energy_eV_per_atom": -0.215, "structure_is_from": "the Materials Project"}, {"formula": "Ni", "share_of_atoms": 0.075}], "energy_above_that_mixture_meV_per_atom": 15}, "structure": {"cell": {"a": 3.692, "c": 18.447}, "sites": [["Hf", "2g", 0, 0, 0.1991], ["Hf", "2g", 0, 0, 0.3995], ["Ni", "1c", 0.5, 0.5, 0], ["Ni", "2e", 0, 0.5, 0.5], ["Ni", "2h", 0.5, 0.5, 0.1997], ["Ni", "2h", 0.5, 0.5, 0.4001], ["Ni", "4i", 0, 0.5, 0.1004], ["Ni", "4i", 0, 0.5, 0.3001], ["Sn", "1a", 0, 0, 0]], "relaxed_in": "r²SCAN", "before_relaxation": {"source": "a calculated one from the Alexandria database", "space_group": "P4/mmm", "cell": {"a": 3.724, "c": 18.685}, "sites": [["Hf", "2g", 0, 0, 0.1992], ["Hf", "2g", 0, 0, 0.3994], ["Ni", "1c", 0.5, 0.5, 0], ["Ni", "2e", 0, 0.5, 0.5], ["Ni", "2h", 0.5, 0.5, 0.2004], ["Ni", "2h", 0.5, 0.5, 0.4002], ["Ni", "4i", 0, 0.5, 0.1011], ["Ni", "4i", 0, 0.5, 0.3003], ["Sn", "1a", 0, 0, 0]]}}, "notes_on_the_results": {"notes": ["The relaxed crystal is itself among the listed phases, one from Alexandria.", "No lower state came from starting with parallel or opposed spins."]}, "run_times": {"relaxation_and_ground_state": ["The learned potential PET-OMat, first guess at the structure, which DFT may not use (20 atoms): 13 s on 4 vCPUs (AMD EPYC).", "r²SCAN single point, 7 runs (20 atoms): from 24 s (128 k-points, light settings) to 55 s (128 k-points, spin-polarised, light settings) on 4 vCPUs (Intel Xeon), summing to 5.0 min.", "r²SCAN single point, 5 runs: from 23 s to 71 s (both of those: 40 atoms, 64 k-points, spin-polarised, light settings) on 16 vCPUs (Intel Xeon), summing to 3.8 min.", "r²SCAN relaxation (20 atoms, 144 k-points, 6 steps): 25 s on 16 vCPUs (Intel Xeon).", "r²SCAN single point with band energies (20 atoms, 256 k-points, bands at 124 k-points): 33 s on 16 vCPUs (Intel Xeon).", "r²SCAN single point with density of states (20 atoms, 98 k-points, 784-point k-mesh for the density of states): 32 s on 16 vCPUs (Intel Xeon).", "r²SCAN+SOC single point with density of states (20 atoms, 98 k-points, 784-point k-mesh for the density of states): 2.1 min on 16 vCPUs (Intel Xeon).", "Together these used 2.3 vCPU-hours."]}}